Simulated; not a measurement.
{"material": "amorphous SiO₂/largely crystalline HfO₂ with an oxide layer of 75% Mo and 25% Pb", "family": "dipole layers between amorphous silica and largely crystalline hafnia", "design": {"dopant": "Mo", "codopant": "Pb", "share": 25}, "added_cations_1e14_per_cm2": {"Mo": 5.44, "Pb": 1.81}, "method": "Learned potentials made this structure. NEP89 quenched the two films, and PET-MAD relaxed them, and then, with every mass set to 25 u, melted the middle of the stack at 5000 K, held it at 3200 K for 4.5 ps, cooled it to 1400 K in 9 ps and then to 100 K, and relaxed it. r²SCAN at 500 eV (PAW, Γ point, dipole correction) then relaxed it for up to 12 steps, towards 0.12 eV/Å. Atoms tagged 0 stayed where the potentials put them, and those tagged 2 moved as one body. The undoped stacks' and crystalline oxides' values were calculated beforehand in the DFT code, with the same PAW files. A threshold shift is the vacuum step of a blank, which is the same stack with a layer of HfO₂, less this stack's.", "check_against_measurements": "This method missed its check: for six elements, differences between mean shifts were 0.32 V off, where 0.25 was allowed and predicting no change gives 0.44. That supports a large change's direction, and not its size. The other quantities are unchecked. No measured shift was compared for Mo. No measured shift was compared for Pb.", "limits": "There is no silicon channel, gate metal or fixed charge, and the layer was put at the interface by hand. The potentials have no explicit long-range electrostatics. PET-MAD's energies favour large dipoles more than r²SCAN's do, so it probably exaggerates differences between layers. The slab's free faces can set its gap. The melt's height is fixed by an assumed volume for each oxide, which the added thickness mostly repeats.", "note": "This is one small glass. Its step scatters from glass to glass by 0.6 to 1.2 V, depending on the layer, so only the mean of many is a prediction. A state's shares are as the DFT code divides it among the atoms, and another division would give other shares.", "zero_of_the_shifts": "The blank only adds HfO₂ to HfO₂, which should shift nothing, yet its vacuum step lies 0.26 ± 0.05 V from that of the stack with no layer, for an unknown cause. So the zero of these shifts is unsure by about that much, and those from the blank were mostly more negative than the measured ones.", "threshold_shift_of_all_cells_V": {"mean": -0.467, "standard_error": 0.072, "cells": 124, "mean_from_the_stack_with_no_layer": -0.209}, "r2SCAN": {"vacuum_step_hafnia_less_silica_eV": -0.078, "slab_gap_eV": 2.021, "highest_filled_state_shares": {"Si": 0.0, "O": 0.94, "Hf": 0.06, "Mo": 0.0, "Pb": 0.0}, "lowest_empty_state_shares": {"Si": 0.01, "O": 0.35, "Hf": 0.03, "Mo": 0.61, "Pb": 0.0}, "threshold_shift_V": -1.17, "largest_force_left_eV_per_angstrom": 0.264, "dopants": {"Mo": {"effective_coordination_number": 4.37, "oxygen_bond_angstrom": 1.821, "share_of_its_oxygens_on_Si": 0.21, "share_of_its_oxygens_on_Hf": 0.5}, "Pb": {"effective_coordination_number": 4.28, "oxygen_bond_angstrom": 2.418, "share_of_its_oxygens_on_Si": 0.0, "share_of_its_oxygens_on_Hf": 0.75}}, "Si_O_Si_bridges": 45, "oxygens_on_one_Si": 6, "O_O_bonds": 0}, "structure_from_the_learned_potentials": {"cell_angstrom": [10.5, 10.5, 31.0], "elements": "Si O O O O O O Si O Si O O Si O Si Si O O O O O O O Si O Si Si Si O Si O O Si O Si O O O Si Si O O O O O O Si Si O O O O O O Si Si O O O O O Si Si O O O O Si O Si O Si Hf O O Hf O O Hf Hf Hf O O Hf O O Hf O O O O O O Hf Hf O O Hf O O O O O O O O Hf O O Hf O O Hf Hf O O Hf O O O O O O Hf O Hf O O O Hf O O O Hf Hf Hf Hf O O O O O Hf Hf O O Mo O O Mo O O O Pb Mo O O O Pb O Mo Mo O O O O O O O Mo O O", "tags": "1110101010101110100110010101011000111110100101100001110011010011010000012111122211122211212122121112111211122212212212112221211112122121212122221111111111111111111111111111", "positions_angstrom": [[7.274, 3.839, 12.148], [2.03, 10.19, 11.292], [10.367, 4.721, 14.635], [4.388, 4.452, 6.355], [2.017, 7.442, 11.5], [7.135, 4.186, 6.288], [2.235, 2.293, 12.098], [8.097, 5.47, 6.664], [6.363, 2.537, 12.275], [2.338, 1.19, 6.1], [6.322, 1.232, 10.094], [5.652, 2.505, 7.732], [5.716, 7.449, 9.913], [7.092, 6.602, 10.088], [9.828, 4.741, 13.115], [0.326, 8.301, 8.724], [8.692, 8.758, 12.07], [5.387, 7.601, 8.333], [7.51, 8.94, 7.266], [6.767, 0.018, 12.482], [8.701, 3.619, 12.877], [2.685, 3.723, 8.067], [7.8, 0.941, 7.857], [1.681, 3.628, 11.32], [9.202, 10.196, 5.711], [5.933, 1.136, 11.655], [0.176, 9.542, 6.042], [1.091, 5.124, 15.586], [9.549, 5.746, 5.963], [2.942, 1.044, 11.311], [9.185, 6.206, 12.826], [5.148, 8.707, 6.071], [6.307, 1.23, 8.504], [0.181, 9.492, 7.656], [1.567, 8.76, 10.66], [2.817, 4.816, 11.226], [10.416, 8.543, 10.27], [4.462, 6.763, 10.665], [7.34, 5.176, 9.382], [5.132, 10.328, 6.327], [6.5, 5.005, 13.005], [1.743, 5.409, 6.127], [5.978, 4.854, 8.569], [0.709, 4.745, 17.128], [0.517, 6.892, 7.934], [3.308, 1.591, 9.814], [3.217, 6.347, 11.586], [0.481, 6.482, 6.36], [0.49, 7.967, 5.574], [2.345, 2.781, 5.642], [3.814, 0.568, 5.782], [6.126, 8.801, 10.73], [1.988, 8.572, 9.125], [0.503, 4.391, 12.088], [2.765, 4.144, 6.497], [6.256, 7.944, 7.002], [7.591, 4.133, 10.581], [2.078, 8.987, 13.823], [8.501, 5.274, 8.239], [4.388, 0.747, 11.971], [6.557, 0.323, 5.664], [7.849, 10.387, 6.595], [7.069, 8.995, 12.043], [9.243, 8.118, 14.658], [1.267, 0.123, 5.47], [1.188, 2.998, 9.885], [5.297, 0.058, 7.953], [2.272, 2.344, 8.813], [1.971, 1.234, 7.683], [5.749, 4.013, 7.178], [7.004, 6.656, 6.384], [8.562, 7.629, 13.265], [9.96, 2.182, 25.095], [7.088, 7.38, 21.884], [7.235, 0.315, 18.658], [8.11, 3.993, 20.145], [9.89, 3.937, 21.612], [3.562, 3.931, 25.522], [2.12, 7.43, 24.0], [4.711, 5.679, 25.088], [5.815, 9.006, 18.117], [9.879, 0.598, 21.584], [2.93, 1.635, 15.776], [9.958, 5.681, 25.103], [5.96, 5.68, 23.503], [6.002, 0.429, 25.469], [3.885, 2.188, 21.564], [6.633, 8.683, 19.857], [8.811, 7.432, 25.53], [4.263, 5.753, 19.763], [8.814, 0.438, 25.53], [1.936, 0.7, 21.692], [8.812, 3.93, 25.525], [4.709, 9.177, 25.093], [0.399, 9.289, 21.37], [0.71, 9.175, 23.518], [4.152, 1.882, 19.547], [5.387, 5.368, 18.184], [1.377, 3.274, 19.38], [0.753, 3.933, 25.468], [1.744, 7.482, 21.885], [5.597, 7.178, 17.542], [9.364, 2.154, 19.796], [3.238, 9.178, 23.706], [4.405, 7.447, 21.629], [1.505, 8.922, 19.792], [0.183, 5.804, 21.492], [8.489, 2.182, 23.706], [0.754, 0.431, 25.468], [7.375, 7.432, 23.996], [4.821, 0.138, 17.46], [3.562, 7.429, 25.52], [9.961, 9.181, 25.105], [5.601, 5.664, 21.446], [8.488, 9.184, 23.719], [3.234, 5.68, 23.704], [0.566, 2.334, 21.306], [0.717, 2.18, 23.512], [4.768, 3.893, 21.63], [6.68, 3.755, 18.438], [0.708, 5.684, 23.516], [3.241, 2.178, 23.711], [6.003, 3.936, 25.468], [5.855, 1.87, 18.524], [3.563, 0.428, 25.524], [2.908, 7.403, 20.144], [9.693, 9.811, 16.76], [4.004, 8.338, 15.523], [3.513, 4.079, 17.784], [7.376, 0.432, 24.002], [9.328, 5.688, 19.891], [8.487, 5.683, 23.715], [6.002, 7.426, 25.464], [5.504, 9.125, 21.487], [7.373, 3.933, 23.996], [8.241, 7.447, 20.131], [4.709, 2.18, 25.1], [8.468, 7.66, 17.882], [5.963, 2.186, 23.518], [9.136, 9.47, 19.922], [0.752, 7.432, 25.478], [5.963, 9.176, 23.511], [2.124, 3.929, 23.995], [2.126, 0.428, 23.997], [6.974, 9.371, 16.236], [7.511, 6.381, 15.475], [2.8, 7.637, 14.504], [2.442, 4.36, 15.214], [7.46, 3.686, 15.351], [3.848, 3.125, 15.654], [7.369, 0.076, 21.746], [6.885, 7.845, 13.229], [7.286, 4.347, 21.836], [2.693, 0.189, 18.665], [1.989, 4.761, 18.496], [2.146, 3.476, 21.899], [4.563, 3.032, 14.115], [4.156, 8.99, 19.439], [4.997, 0.23, 15.226], [4.658, 0.344, 21.742], [6.579, 5.046, 14.909], [8.592, 8.604, 16.378], [5.298, 2.45, 16.602], [1.436, 6.727, 15.387], [1.653, 5.623, 20.195], [6.981, 2.102, 20.306], [2.446, 6.519, 18.176], [5.089, 5.029, 15.979], [6.821, 5.837, 19.736], [8.301, 0.659, 20.308], [3.587, 6.533, 13.207], [9.727, 7.602, 21.542]]}, "structure_after_r2SCAN": {"cell_angstrom": [10.5, 10.5, 31.0], "elements": "Si O O O O O O Si O Si O O Si O Si Si O O O O O O O Si O Si Si Si O Si O O Si O Si O O O Si Si O O O O O O Si Si O O O O O O Si Si O O O O O Si Si O O O O Si O Si O Si Hf O O Hf O O Hf Hf Hf O O Hf O O Hf O O O O O O Hf Hf O O Hf O O O O O O O O Hf O O Hf O O Hf Hf O O Hf O O O O O O Hf O Hf O O O Hf O O O Hf Hf Hf Hf O O O O O Hf Hf O O Mo O O Mo O O O Pb Mo O O O Pb O Mo Mo O O O O O O O Mo O O", "tags": "1110101010101110100110010101011000111110100101100001110011010011010000012111122211122211212122121112111211122212212212112221211112122121212122221111111111111111111111111111", "positions_angstrom": [[7.208, 3.755, 12.139], [1.999, 10.183, 11.306], [10.232, 4.44, 14.673], [4.388, 4.452, 6.355], [2.014, 7.434, 11.473], [7.135, 4.186, 6.288], [2.248, 2.281, 12.082], [8.097, 5.47, 6.664], [6.28, 2.464, 12.237], [2.338, 1.19, 6.1], [6.336, 1.163, 10.087], [5.652, 2.505, 7.732], [5.708, 7.426, 9.925], [7.084, 6.575, 10.088], [9.748, 4.588, 13.149], [0.326, 8.301, 8.724], [8.682, 8.613, 12.231], [5.387, 7.601, 8.333], [7.51, 8.94, 7.266], [6.785, -0.053, 12.48], [8.643, 3.47, 12.819], [2.685, 3.723, 8.067], [7.8, 0.941, 7.857], [1.647, 3.604, 11.322], [9.202, 10.196, 5.711], [5.926, 1.038, 11.648], [0.176, 9.542, 6.042], [0.95, 4.78, 15.663], [9.549, 5.746, 5.963], [2.939, 1.022, 11.304], [9.101, 6.064, 12.914], [5.148, 8.707, 6.071], [6.307, 1.23, 8.504], [0.181, 9.492, 7.656], [1.544, 8.756, 10.671], [2.759, 4.805, 11.167], [10.394, 8.541, 10.266], [4.455, 6.753, 10.698], [7.34, 5.152, 9.392], [5.132, 10.328, 6.327], [6.437, 4.883, 13.02], [1.743, 5.409, 6.127], [5.978, 4.854, 8.569], [0.588, 4.276, 17.151], [0.517, 6.892, 7.934], [3.305, 1.578, 9.806], [3.184, 6.313, 11.59], [0.481, 6.482, 6.36], [0.49, 7.967, 5.574], [2.345, 2.781, 5.642], [3.814, 0.568, 5.782], [6.167, 8.768, 10.727], [1.97, 8.588, 9.13], [0.465, 4.329, 12.122], [2.765, 4.144, 6.497], [6.256, 7.944, 7.002], [7.546, 4.089, 10.574], [1.823, 8.685, 13.928], [8.501, 5.274, 8.239], [4.377, 0.649, 11.936], [6.557, 0.323, 5.664], [7.849, 10.387, 6.595], [7.072, 8.907, 12.085], [8.918, 7.838, 14.877], [1.267, 0.123, 5.47], [1.17, 2.971, 9.876], [5.297, 0.058, 7.953], [2.272, 2.344, 8.813], [1.971, 1.234, 7.683], [5.749, 4.013, 7.178], [7.004, 6.656, 6.384], [8.415, 7.455, 13.395], [9.241, 1.688, 25.275], [6.377, 6.923, 22.075], [6.613, -0.174, 18.842], [7.484, 3.459, 20.379], [9.172, 3.419, 21.8], [2.843, 3.437, 25.702], [1.401, 6.936, 24.18], [3.992, 5.185, 25.268], [5.181, 8.569, 18.265], [9.248, 0.059, 21.781], [2.839, 1.4, 15.301], [9.239, 5.187, 25.284], [5.241, 5.186, 23.683], [5.283, -0.065, 25.649], [3.201, 1.592, 21.75], [5.969, 8.185, 20.006], [8.092, 6.938, 25.71], [3.489, 4.981, 19.781], [8.095, -0.056, 25.71], [1.372, 0.372, 21.837], [8.092, 3.436, 25.705], [3.99, 8.683, 25.274], [-0.349, 8.685, 21.549], [-0.009, 8.681, 23.698], [3.575, 1.39, 19.72], [4.89, 4.87, 18.309], [1.017, 2.888, 19.47], [0.034, 3.439, 25.648], [1.054, 6.993, 22.041], [4.975, 6.728, 17.78], [8.756, 1.629, 20.0], [2.519, 8.684, 23.886], [3.724, 6.885, 21.636], [0.85, 8.51, 19.996], [-0.42, 5.237, 21.633], [7.77, 1.688, 23.886], [0.035, -0.063, 25.648], [6.656, 6.938, 24.177], [4.242, -0.25, 17.546], [2.843, 6.935, 25.701], [9.242, 8.687, 25.285], [4.853, 5.067, 21.643], [7.769, 8.69, 23.899], [2.515, 5.186, 23.885], [-0.105, 1.841, 21.517], [-0.002, 1.686, 23.693], [3.974, 3.376, 21.885], [6.168, 3.246, 18.64], [-0.011, 5.19, 23.696], [2.522, 1.684, 23.892], [5.284, 3.442, 25.649], [5.278, 1.393, 18.677], [2.844, -0.066, 25.705], [2.191, 6.978, 20.227], [9.138, 9.247, 17.142], [3.754, 8.019, 15.643], [3.207, 3.6, 17.696], [6.657, -0.062, 24.182], [8.638, 5.155, 20.09], [7.768, 5.189, 23.895], [5.283, 6.932, 25.644], [4.862, 8.563, 21.651], [6.654, 3.439, 24.176], [7.547, 6.904, 20.334], [3.99, 1.686, 25.281], [7.89, 7.047, 18.064], [5.244, 1.692, 23.698], [8.462, 8.9, 20.152], [0.033, 6.938, 25.658], [5.244, 8.682, 23.691], [1.405, 3.435, 24.176], [1.406, -0.066, 24.178], [6.477, 8.855, 16.474], [7.14, 6.117, 15.517], [2.578, 7.34, 14.587], [2.312, 4.087, 15.184], [7.324, 3.427, 15.374], [3.718, 2.869, 15.65], [6.719, -0.444, 21.944], [6.755, 7.735, 13.212], [6.546, 3.815, 22.022], [2.089, -0.235, 18.802], [1.727, 4.333, 18.68], [1.357, 3.111, 22.095], [4.697, 3.143, 14.241], [3.482, 8.56, 19.522], [4.779, -0.129, 15.36], [4.032, -0.194, 21.891], [6.32, 4.696, 14.946], [8.082, 8.053, 16.612], [5.027, 1.984, 16.652], [1.253, 6.402, 15.478], [0.956, 5.242, 20.232], [6.364, 1.565, 20.508], [1.901, 6.164, 18.294], [4.929, 4.685, 16.162], [6.094, 5.342, 19.971], [7.663, 0.137, 20.531], [3.456, 6.379, 13.228], [9.039, 7.007, 21.749]]}, "run_times": ["melt and quench of 2 cells with the learned potential PET-MAD, 64 runs (172 atoms): 2,298 to 9,386 s each on 4 vCPUs (AMD EPYC, Intel Xeon).", "r²SCAN relaxation, 128 runs (172 atoms): 112 to 1,208 s each on 16 vCPUs (AMD EPYC, Intel Xeon).", "HSE06 single point, 4 runs (172 atoms): 526 to 946 s each on 16 vCPUs (AMD EPYC, Intel Xeon)."]}